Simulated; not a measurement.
{"formula": "Lu2SiO5", "space_group": "P2_1/c", "property": "point defect", "of": {"defect": "O vacancy", "site": ["O", "4e", 0.3993, 0.704, 0.5031]}, "method": {"name": "r²SCAN supercell at one k-point, searched from several starting structures in PBEsol, corrected for its size, and set against HSE06's band edges", "program": "VASP 6.6.1, with our DFT code for the band edges and the permittivity, and pydefect 0.10.1 for the correction", "known_error": "Seven anion vacancies' levels were 0.6 eV from measured ones on average; formation energies were 0.5 eV off for Schottky and Frenkel pairs, nearly all in halides, and a like calculation of neutral oxygen vacancies was 0.8 eV off."}, "notes": ["Charges from +2 to 0 were calculated, in a supercell of 128 atoms whose images lie 12.1 Å apart. There, at one mean-value k-point, away from Γ, VASP relaxed eight defect structures with PBEsol, and then, with r²SCAN, the best at each charge that the defect held. A relaxation stops, often at its first step in the second functional, once it is predicted to gain under 4 meV more in the first or 8 meV in the second, and that gain is counted. One that runs out of steps may have up to 50 meV left. The size correction (after Kumagai and Oba) uses a static permittivity of 10.6 to 12.7 by axis. Of three sites it is on the one that is lowest at a charge of +2, by 0.03 and 0.60 eV in PBEsol. Its other charges were started only there, and on another site its levels may differ. Of the five sites that O has, only three were calculated.", "The remaining notes are on the crystal's structure and ground state.", "A real form can lie above another if it is made at high pressure or temperature. DFT can also misrank two forms, as r²SCAN puts rutile above anatase, and hcp Co above bcc.", "The gap in r²SCAN is typically 20 to 30% too narrow, by our tests."], "caution": "Some of these results are doubtful; see the notes after them.", "values": {"host_band_gap_eV": 6.35, "stable_charges": [2, 0], "further_charges_may_be_stable": true, "transition_levels": [{"charges": "+2/0", "above_valence_band_eV": 3.39, "below_conduction_band_eV": 2.95}], "formation_energy_with_fermi_level_at_valence_band_top_eV": {"+2": -5.44, "+1": -1.6, "0": 1.35}, "formation_energy_with_fermi_level_in_mid_gap_eV": 0.91, "growth_for_these_energies": {"favours_the_defect": "most", "chemical_potentials_from_elements_at_0_K_eV": {"O": -4.79}, "in_equilibrium_with": ["the phases into which the crystal would decompose, in its place", "elemental Si", "solid Lu₂O₃ from the Materials Project", "solid Lu₆Si₄O₁₇ (structure by analogy)"]}, "opposite_growth": {"chemical_potentials_from_elements_at_0_K_eV": {"O": -1.1}, "in_equilibrium_with": ["the phases into which the crystal would decompose, in its place", "O₂ gas at 1000 K and 1 bar"], "adds_to_formation_energy_eV": 3.69}, "capture_of_a_carrier": {"charge_before": 1, "captures": "electron", "zero_phonon_line_eV": 3.4, "relaxation_energy_eV": 1.32, "mean_phonon_energy_meV": 67, "huang_rhys_factor": 19.6, "classical_barrier_to_nonradiative_capture_eV": 0.82, "emission_peak_if_radiative_eV": 2.08, "emission_width_at_300_K_eV": 0.76}}, "structure": {"cell": {"a": 9.044, "b": 6.636, "c": 6.609, "beta": 101.55}, "sites": [["Lu", "4e", 0.0328, 0.1187, 0.2296], ["Lu", "4e", 0.3557, 0.141, 0.0082], ["Si", "4e", 0.2978, 0.5966, 0.0002], ["O", "4e", 0.1081, 0.1216, 0.925], ["O", "4e", 0.1152, 0.6455, 0.9769], ["O", "4e", 0.2884, 0.0599, 0.3023], ["O", "4e", 0.3565, 0.0632, 0.6842], ["O", "4e", 0.3993, 0.704, 0.5031]], "relaxed_in": "r²SCAN", "starting_structure": "a measured one from the Crystallography Open Database"}, "ground_state": {"method": "r²SCAN", "program": "our DFT code", "energy_above_hull_meV_per_atom": 19, "magnetic_order": "none"}, "notes_on_the_results": {"notes": ["Aligned by the mean electrostatic potential, HSE06's valence-band top lies 0.83 eV below r²SCAN's, and its conduction-band bottom 0.29 eV above r²SCAN's, whose gap is 5.22 eV with the supercell's settings. Unless it is said below, a deep level stays put while those edges move, so its depth changes by that edge's shift.", "The level (+2/0) takes more than one electron at once (negative U), and there the charge +1 lies 0.45 eV higher.", "At a charge of +2, one O atom nearby moves 2.3 Å, to lie between two empty sites, and then has 1 Si at 1.60 Å and 2 Lu at 2.19 to 2.41 Å, while one other O atom moves 2.2 Å towards the site. At a charge of 0, its nearest Si (at first 1.61 Å away) moves about 0.15 Å inwards.", "These energies put the crystal 8 meV per atom above its competing phases of other formulas, which is within the functional's error, so it is taken as level with them, which narrows the chemical potentials' range or fixes them.", "At a charge of +1 the defect can capture an electron from the conduction-band bottom, which frees 3.40 eV. The atoms then move, by 3.6 amu^½ Å in mass-weighted distance, and give 1.32 eV to phonons, so the emission peaks at 2.08 eV. Of that relaxation, 0.34 eV is the correction for the cell's size, mostly for the ions' polarisation beyond it. The motion and its forces are only those within the cell. By the forces that set off that motion, the phonons' mean energy is 67 meV, and so the Huang–Rhys factor is 20. That makes the band 0.70 eV wide at half its height in the cold, and 0.76 eV at 300 K. The two states' parabolas cross 0.82 eV up, which is the classical barrier to capture without light. Any error in HSE06's gap passes into these energies. This capture is at the level (+1/0), 2.95 eV above the valence-band top and 3.40 eV below the conduction-band bottom. That isn't among the levels above, since the state at a charge of +1 misses being stable by 0.45 eV where it comes nearest. In that state, with one unpaired electron and 41% of the atoms' spin on one Si, its nearest Si (at first 1.61 Å away) moves about 0.1 Å outwards. Stiff modes rule the phonons' mean energy, so the Huang–Rhys factor is a lower bound. In our tests in GaN, this method's emission peaks were 0.15 to 0.9 eV too low.", "No run was made at a negative charge, since the search stops where PBEsol shows no level of the defect's own for more electrons, so such a state isn't ruled out.", "O₂ is taken as no richer than at 1000 K and 1 bar, and all else is at 0 K. With the Fermi level less than 2.72 eV above the valence-band top its energy is below zero, so it would form until it had pushed the Fermi level back.", "Only the nearest neighbours are listed, so longer bonds may be left out. HSE06 often makes so wide a gap too narrow, by a few tenths of an eV or, in the widest, by over 2 eV, so levels may lie further from one edge or both than is given, and one just inside the true gap may be missed. The edges' error also passes into the formation energies of charged states, and of those with a shallow or localised carrier.", "The remaining notes are on the crystal's structure and ground state.", "The crystal lies 19 meV per atom above another structure of this formula, a measured one (COD 2300211) in space group C2/c."]}, "run_times": {"this_property": ["Our DFT code, r²SCAN single point (32 atoms, 24 k-points): 24 s on 4 vCPUs (AMD EPYC).", "Our DFT code, HSE06 single point with band energies (32 atoms, 18 k-points, bands at 2 k-points): 2.9 min on 16 vCPUs (AMD EPYC).", "Our DFT code, r²SCAN single point with band energies (32 atoms, 54 k-points, bands at 4 k-points): 13 s on 16 vCPUs (AMD EPYC).", "Our DFT code, r²SCAN DFPT Γ-point phonons, permittivity and Born charges with their ground state (32 atoms, 24 k-points, further k-points of its own for the field's response): 2.2 min on 16 vCPUs (AMD EPYC).", "pydefect, finite-size charge corrections, 9 runs: 2 to 3 s each on 4 vCPUs (AMD EPYC), summing to 20 s.", "Its runs, timed or not, include those on the perfect crystal, and any on an element, but not those behind its hull of competing phases."]}}